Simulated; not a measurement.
{"formula": "Cu2Ru3O8", "space_group": "C2/m", "property": "magnetic moments under pressure", "method": {"name": "r²SCAN, from cells of slightly less and more volume with the shape and atoms relaxed, at 0 K", "program": "dft", "known_error": "In our tests of r²SCAN on three strongly magnetic metals, the net moment's fall with pressure was within 12% of the measured one in two of them, but three times too small in YFe₂, and in 29 crystals whose d ln m/d ln V was 1 or more, another meta-GGA found no magnetic order in half, and typically differed by a factor of two in the rest."}, "notes": ["The remaining notes are on the crystal's structure and ground state.", "r²SCAN binds monovalent Cu in oxides too weakly against divalent Cu and the metal, by about 0.1 eV for each Cu atom in our test against measurement. So it makes Cu₂O unstable against CuO and Cu, though the real one is stable.", "Without a U, r²SCAN can turn an insulating oxide or halide with moments into a metal.", "r²SCAN can give a metal moments that are too large, or that the real one lacks, and can choose the wrong order."], "caution": "The crystal's structure or ground state is in some doubt; see the notes after the results.", "structure": {"cell": {"a": 9.773, "b": 5.572, "c": 5.264, "beta": 101}, "sites": [["Cu", "4i", 0.2814, 0, 0.9325], ["Ru", "2a", 0, 0, 0], ["Ru", "4h", 0, 0.2812, 0.5], ["O", "4i", 0.0968, 0, 0.3697], ["O", "4i", 0.3734, 0, 0.6202], ["O", "8j", 0.1186, 0.2421, 0.857]], "relaxed_in": "r²SCAN", "starting_structure": "a calculated one from the Open Quantum Materials Database"}, "values": {"log_moment_slope_with_log_volume": 1.49, "hydrostatic_bulk_modulus_GPa": 144}, "ground_state": {"method": "r²SCAN", "program": "dft", "energy_above_hull_meV_per_atom": 109, "magnetic_order": "antiferromagnetic"}, "notes_on_the_results": {"notes": ["With 2% less and more volume (steps of 0.02 in ln V), and the shape and atoms relaxed, in the same magnetic order, the pressure changes by +3.02 and −2.74 GPa, which is a bulk modulus of 144 GPa. Each 1% of volume changes a by 0.68%, b by 0.20% and c by 0.18%, and the angles too.", "The integral of the spin density's size, which is 0.33 μB per atom, changes by −3.07% when squeezed and by +2.87% when stretched, so d ln m/d ln V is 1.49.", "The remaining notes are on the crystal's structure and ground state.", "In its magnetic order, a distortion strains the crystal by up to 1.4% and shifts atoms by up to 0.04 Å, which is averaged out in the structure that is given.", "The ground state leaves out spin–orbit coupling, which is strong on Ru, and can change or remove the moments, and with them the order and any gap."]}, "run_times": {"this_property": ["r²SCAN relaxation in a fixed cell, 9 runs (26 atoms, 360 k-points, spin-polarised): from 83 s (1 step) to 4.9 min (6 steps) on 16 vCPUs (AMD EPYC), summing to 29 min."]}}